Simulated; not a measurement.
{"formula": "Tl5ICl4", "space_group": "C2/m", "property": "relaxed structure and formation energy", "method": {"name": "r²SCAN+rVV10", "program": "our DFT code"}, "notes": ["A learned potential took the relaxation's first steps, and DFT finished it. No distortion of lower symmetry was looked for, except any that an order of spins or orbitals brings, so the crystal may be unstable against one.", "The values with spin–orbit coupling rest on a further run, with no atom moved. All the others leave it out. In our tests on six compounds, our DFT code and VASP differed by 0.01 eV per atom on average in the coupling's effect on the formation energy.", "The hull is built from a list of measured and predicted phases of these elements, in the same method. Most of those were relaxed by a learned potential and then loosely by DFT, which in a few left the potential's cell as it was.", "Without spin–orbit coupling, which lowers free atoms of Tl, Pb, Bi and Po, the cohesive energy is too high.", "A label such as Tl1 counts that element's sites, in the structure's order.", "The formation energy is relative to hcp Tl, solid I₂ and Cl₂ molecules.", "Our list of phases has no other structure of this formula, so none was compared.", "Without spin–orbit coupling, the gap in r²SCAN+rVV10 of a halide of Tl or Pb is typically about 10% too narrow.", "With spin–orbit coupling a gap in r²SCAN+rVV10 is usually too narrow, so it needn't be nearer the real one than the gap without."], "structure": {"cell": {"a": 14.816, "b": 4.636, "c": 11.1, "beta": 118.72}, "sites": [["Tl", "2a", 0, 0, 0], ["Tl", "4i", 0.2045, 0, 0.8266], ["Tl", "4i", 0.378, 0, 0.6041], ["I", "2c", 0, 0, 0.5], ["Cl", "4i", 0.2087, 0, 0.2797], ["Cl", "4i", 0.4206, 0, 0.1216]], "relaxed_in": "r²SCAN+rVV10", "before_relaxation": {"source": "a calculated one from the Alexandria database", "space_group": "C2/m", "cell": {"a": 15.489, "b": 4.667, "c": 11.502, "beta": 119.55}, "sites": [["Tl", "2a", 0, 0, 0], ["Tl", "4i", 0.2049, 0, 0.8157], ["Tl", "4i", 0.3886, 0, 0.6108], ["I", "2c", 0, 0, 0.5], ["Cl", "4i", 0.2044, 0, 0.2885], ["Cl", "4i", 0.4098, 0, 0.1085]]}}, "values": {"formation_energy_eV_per_atom": -1.08, "energy_above_hull_meV_per_atom": 37, "cohesive_energy_eV_per_atom": 2.93, "band_gap_eV": 2.44, "gap_is_direct": false, "least_direct_gap_eV": 2.46, "density_g_per_cm3": 6.41, "volume_Å3_per_atom": 33.43, "magnetic_order": "none", "formation_energy_with_spin_orbit_eV_per_atom": -0.993, "band_gap_with_spin_orbit_eV": 2.18, "least_direct_gap_with_spin_orbit_eV": 2.21, "dimensions_of_bonding": 3, "is_polar": false, "nearest_neighbours_Å": {"Tl–Cl": 3.07, "Tl–I": 3.43}, "neighbours": {"Tl1": "6 Cl (2 at 3.16 and 4 at 3.18 Å) [TlCl₆ octahedron, angles 86 to 94°]", "Tl2": "5 Cl (2 at 3.14, 2 at 3.19 and 1 at 3.30 Å) and 1 I at 3.43 Å [TlCl₅I octahedron, angles 84 to 101°]", "Tl3": "4 Cl (1 at 3.07, 2 at 3.21 and 1 at 3.25 Å) and 2 I at 3.46 Å [TlCl₄I₂ octahedron, angles 83 to 102°]", "I": "6 Tl (2 at 3.43 and 4 at 3.46 Å)", "Cl1": "6 Tl at 3.14 to 3.25 Å", "Cl2": "6 Tl at 3.07 to 3.30 Å"}, "lowest_mixture_of_other_formulas": [{"formula": "TlCl", "space_group": "Pm-3m", "share_of_atoms": 0.8, "formation_energy_eV_per_atom": -1.214, "structure_is_from": "the Materials Project"}, {"formula": "TlI", "space_group": "Cmcm", "share_of_atoms": 0.2, "formation_energy_eV_per_atom": -0.724, "structure_is_from": "the Materials Project"}], "energy_above_that_mixture_meV_per_atom": 37}, "notes_on_the_results": {"notes": ["Through its 6 Cl, Tl1 shares edges with 12 Tl, and corners with 6 Tl (Tl–Cl–Tl 163 to 167°). Through its 1 I and 5 Cl, Tl2 shares edges with 12 Tl, and corners with 6 Tl (Tl–Cl/I–Tl 167 to 180°). Through its 2 I and 4 Cl, Tl3 shares edges with 12 Tl, and corners with 6 Tl (Tl–Cl/I–Tl 163 to 180°).", "The relaxed crystal is itself among the listed phases, one from Alexandria.", "No moments survive from a start with parallel spins.", "The band gap is indirect, from the zone-boundary point k = (1, 0, −0.5) to the zone-boundary point k = (0, 0, 0.5). The least direct gap lies at the zone-boundary point k = (0, 0, 0.5). Here k is in the reciprocal axes of the conventional cell."], "on_the_method": {"known_error": "On compounds with a large volume per atom in our tests, it missed measured formation enthalpies by 0.06 eV per atom and volumes by 1.7% on average. Its competing phases and elements may have used any of our builds. Put on one zero, their energies agreed within 0.13 meV per atom in nine of ten, but about one magnetic run in fifty ended in another state."}}, "run_times": {"relaxation_and_ground_state": ["The learned potential PET-MAD, first guess at the structure, which DFT may not use (10 atoms): 12 s on 4 vCPUs (AMD EPYC).", "Our DFT code, r²SCAN+rVV10 single point, 2 runs (10 atoms): 8 s (24 k-points) and 19 s (30 k-points, spin-polarised) on 4 vCPUs (Intel Xeon).", "Our DFT code, r²SCAN+rVV10 relaxation, 2 runs (10 atoms): 15 s (120 k-points, 2 steps) and 18 s (30 k-points, 8 steps) on 16 vCPUs.", "Our DFT code, r²SCAN+rVV10 single point with band energies, 2 runs (10 atoms, 30 k-points): 6 s (bands at 65 k-points) and 12 s (bands at 39 k-points) on 16 vCPUs (AMD EPYC).", "Our DFT code, r²SCAN+rVV10+SOC single point with band energies, 2 runs (10 atoms, 24 k-points): 10 s (bands at 8 k-points) and 12 s (with a search for the band edges over many further k-points) on 16 vCPUs.", "Together these used 22 vCPU-minutes."]}}